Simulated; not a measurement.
{"formula": "Zn4Se3S", "space_group": "P-43m", "property": "surface energy and band edges", "of": {"face": "(3 3 1)", "terminations": ["4 Zn, with Se3S at 0.32 Å beneath it as cut", "Se3S, with 4 Zn at 0.32 Å beneath it as cut"]}, "method": {"name": "r²SCAN on a slab", "program": "dft"}, "notes": ["The cut breaks 6.6 Zn–Se (2.45 Å) and 2.2 Zn–S (2.36 Å) bonds per nm², for the two new faces together.", "The slab's two sides differ, so its energy and stress are their means, and any pair of numbers is in the order of the terminations.", "The slab is bare and stoichiometric. A learned potential (PET-OMat) chose its cut.", "The remaining notes are on the crystal's structure and ground state.", "The gap in r²SCAN is typically 20 to 30% too narrow, by our tests."], "caution": "Some of these results are doubtful; see the notes after them.", "structure": {"cell": {"a": 5.597}, "sites": [["Zn", "4e", 0.2436, 0.2436, 0.2436], ["Se", "3c", 0, 0.5, 0.5], ["S", "1a", 0, 0, 0]], "relaxed_in": "r²SCAN", "starting_structure": "an ordered model of a disordered alloy, made by putting other elements into a structure from the Materials Project or the Crystallography Open Database and relaxing it with the learned potential PET-OMat", "slab": {"atoms": 96, "thickness_A": 15.4, "surface_cell": {"a": 7.92, "b": 17.7, "gamma": 77.1}}}, "values": {"mean_surface_energy_J_per_m2": null, "ionisation_energy_eV": null, "electron_affinity_eV": null}, "ground_state": {"method": "r²SCAN", "program": "dft", "energy_above_hull_meV_per_atom": 7, "magnetic_order": "none"}, "notes_on_the_results": {"notes": ["As cut, the slab seems to have an electric field inside, from a polar cut or from charge that passes between its sides, and it wasn't relaxed. Another termination of this face needn't have one. Such a field tilts a slab's levels, and makes its energy depend on its thickness. So its figures are unreliable, and none is given as a value."], "on_the_method": {"known_error": "None applies, since it gives no value."}}, "run_times": {"this_property": ["The learned potential PET-OMat, first guess at the structure, which DFT may not use (8 atoms): 8 s on 4 vCPUs (Intel Xeon).", "The learned potential PET-OMat, screening and relaxations of candidate slabs, 4 runs (at most 128 atoms): from 48 s (1 face) to 3.2 min (9 faces) on 16 vCPUs (AMD EPYC), summing to 6.8 min.", "r²SCAN single point, 11 runs: from 19 s (32 atoms, 16 k-points, cell with vacuum) to 7.8 min (96 atoms, 28 k-points, cell with vacuum) on 16 vCPUs (AMD EPYC), summing to 27 min.", "r²SCAN single point, 9 runs: from 6 s (8 atoms, 80 k-points) to 2.8 min (8 atoms, 1,218 k-points) on 4 vCPUs (AMD EPYC), summing to 5.4 min.", "r²SCAN relaxation in a fixed cell, 4 runs (9 k-points, cell with vacuum): from 16 s (24 atoms, 3 steps) to 24 s (40 atoms, 4 steps) on 16 vCPUs (AMD EPYC), summing to 75 s.", "r²SCAN single point with band energies, 2 runs (cell with vacuum): 43 s (32 atoms, 16 k-points, bands at 24 k-points) and 54 s (40 atoms, 12 k-points, bands at 22 k-points) on 16 vCPUs (AMD EPYC).", "r²SCAN single point with band energies (8 atoms, 54 k-points, bands at 1 k-point): 7 s on 4 vCPUs (AMD EPYC).", "HSE06 single point (8 atoms, 54 k-points): 11 s on 16 vCPUs (AMD EPYC).", "HSE06 single point, 2 runs (24 atoms, cell with vacuum): 4.4 min (9 k-points) and 4.6 min (6 k-points) on 16 vCPUs (AMD EPYC).", "Together these used 13 vCPU-hours.", "These runs were for 5 cuts of its faces together."]}}